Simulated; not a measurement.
{"formula": "La2Pt5Zn3", "space_group": "Ibam", "property": "Bader charges", "method": {"name": "r²SCAN, with Bader's analysis of the density", "program": "our DFT code", "known_error": "In our tests on over 100 crystals, our DFT code's and VASP's mean charges of an element differed by 0.01 e in the median, and by about 0.3 e at most, in perchlorates, where our DFT code's match a calculation with all the electrons."}, "notes": ["Sites are numbered by element in the order of the structure's list, and are given only where an element's atoms differ by 0.05 e or more.", "A Bader charge is not an oxidation state: in a salt it's usually smaller, and in an alloy it also counts how the atoms share the space.", "Our own script averages the atoms' charges, and gives any maximum of the density on a bond between two like atoms of a non-metal or metalloid to those atoms.", "Electrons between the atoms, as in an electride, count as an atom's unless the density has a maximum there.", "The values leave out spin–orbit coupling."], "structure": {"cell": {"a": 10.722, "b": 12.441, "c": 5.774}, "sites": [["La", "8j", 0.2284, 0.1251, 0], ["Pt", "4a", 0, 0, 0.25], ["Pt", "8g", 0, 0.2897, 0.25], ["Pt", "8j", 0.1754, 0.3956, 0], ["Zn", "4b", 0.5, 0, 0.25], ["Zn", "8j", 0.0958, 0.8557, 0]], "relaxed_in": "r²SCAN", "starting_structure": "a calculated one from the Alexandria database"}, "values": {"mean_charges_e": {"La": 1.71, "Pt": -0.93, "Zn": 0.41}, "charges_of_unlike_sites_e": {"Pt1": -0.96, "Pt2": -0.77, "Pt3": -1.08, "Zn1": 0.47, "Zn2": 0.38}, "mean_basin_volumes_Å3": {"La": 20.5, "Pt": 22.7, "Zn": 12.7}}, "ground_state": {"method": "r²SCAN", "program": "our DFT code", "energy_above_hull_meV_per_atom": 71, "magnetic_order": "none"}, "run_times": {"this_property": ["Our DFT code, r²SCAN single point with Bader charges (20 atoms, 288 k-points): 47 s on 16 vCPUs (Intel Xeon)."]}}